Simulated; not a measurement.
{"material": "amorphous SiO₂/largely crystalline HfO₂ with an oxide layer of 50% Gd and 50% Sm, at 3.6×10¹⁴ cations/cm²", "family": "thinner and thicker dipole layers between amorphous silica and largely crystalline hafnia", "design": {"dopant": "Sm", "codopant": "Gd", "share": 50, "cations": 4}, "added_cations_1e14_per_cm2": {"Gd": 1.81, "Sm": 1.81}, "method": "Learned potentials made this structure. NEP89 quenched the two films, and PET-MAD relaxed them, and then, with every mass set to 25 u, melted the middle of the stack at 5000 K, held it at 3200 K for 4.5 ps, cooled it to 1400 K in 9 ps and then to 100 K, and relaxed it. r²SCAN in VASP at 420 eV (PAW, Γ point, dipole correction) then relaxed it for up to 12 steps, towards 0.12 eV/Å. Atoms tagged 0 stayed where the potentials put them, and those tagged 2 moved as one body. A threshold shift is the vacuum step of a blank, which is the same stack with a layer of HfO₂, less this stack's. The learned potential is poor for open 4f shells, so it melted Y in place of Gd, and only the DFT relaxation tells the two apart. There Gd is trivalent, with its 4f electrons held in the core, so their levels are left out of the gap. The learned potential is poor for open 4f shells, so it melted Y in place of Sm, and only the DFT relaxation tells the two apart. There Sm is trivalent, with its 4f electrons held in the core, so their levels are left out of the gap. Our DFT code has no PAW file of Eu, Gd or Yb with 4f in the core, so VASP calculated these cells. The undoped ones are our DFT code's. The blank's layer has as many cations as this one. What HSE06 adds to the blank is taken from a blank with eight. No cell was tested for whether bonds still join the silica to the hafnia.", "check_against_measurements": "At this dose the method failed its check. With La, Al and Y, mean shifts from the blank were 0.165 V off, where predicting no shift gives 0.166, though the three came out in the measured order. From the stack with no layer, which wasn't the check's zero, they were 0.05 V off. The measured values were interpolated or scaled from other doses, and the other elements and quantities are unchecked at this one. Measured with Gd alone, in other stacks: about −0.35 V from a cap of unknown dose, though +0.11 V without the gate's silicon overlayer (Caraveo-Frescas et al., Applied Physics Letters, 2012). No measured shift was compared for Sm.", "limits": "There is no silicon channel, gate metal or fixed charge, and the layer was put at the interface by hand. The potentials have no explicit long-range electrostatics. PET-MAD's energies favour large dipoles more than r²SCAN's do, so it probably exaggerates differences between layers. The slab's free faces can set its gap. The melt's height is fixed by an assumed volume for each oxide, which the added thickness mostly repeats.", "note": "This is one small glass. Its step scatters from glass to glass by 0.6 to 1.2 V, depending on the layer, so only the mean of many is a prediction. A state's shares are of its weight inside VASP's PAW spheres, and another division would give other shares.", "caution": "Some of these results are doubtful; see the notes after them.", "zero_of_the_shifts": "The blank only adds HfO₂ to HfO₂, which should shift nothing, yet its vacuum step lies 0.21 ± 0.05 V from that of the stack with no layer, for an unknown cause. So the zero of these shifts is unsure by about that much, and those from the blank were mostly more negative than the measured ones.", "threshold_shift_of_all_cells_V": {"mean": -0.301, "standard_error": 0.076, "cells": 128, "mean_from_the_stack_with_no_layer": -0.088}, "r2SCAN": {"vacuum_step_hafnia_less_silica_eV": -0.99, "slab_gap_eV": 4.61, "highest_filled_state_shares": {"O": 0.95, "Si": 0.0, "Hf": 0.05, "Sm": 0.0, "Gd": 0.0}, "lowest_empty_state_shares": {"O": 0.15, "Si": 0.0, "Hf": 0.85, "Sm": 0.0, "Gd": 0.0}, "threshold_shift_V": -0.716, "largest_force_left_eV_per_angstrom": 0.086, "dopants": {"Gd": {"effective_coordination_number": 4.82, "oxygen_bond_angstrom": 2.26, "share_of_its_oxygens_on_Si": 0.82, "share_of_its_oxygens_on_Hf": 0.45}, "Sm": {"effective_coordination_number": 5.5, "oxygen_bond_angstrom": 2.315, "share_of_its_oxygens_on_Si": 0.9, "share_of_its_oxygens_on_Hf": 0.3}}, "Si_O_Si_bridges": 41, "oxygens_on_one_Si": 14, "O_O_bonds": 0}, "structure_from_the_learned_potentials": {"cell_angstrom": [10.5, 10.5, 28.0], "elements": "O O O O O Si Si O Si Si Si Si O O O O O O Si O O O Si O Si Si O Si Si O O O O O O Si O O O O Si O O O O Si Si Si O O O Si Si Si O O O O O O O Si O O O Si O O Si Si O O Hf Hf O Hf Hf O Hf O O O O O Hf O O O O Hf O O Hf Hf Hf Hf Hf O Hf O O Hf Hf O O O O O O O O Hf O O Hf O Hf O O O O O Hf O O Hf O O O O O Hf O O O O Hf O Hf O O O Hf O O Sm O O O Gd Sm O Gd O", "tags": "1110001010101101001111000100110001011100111010110101001111011100011100002121211222111211111221211111222121112222222222212111111221222111211212221111111111", "positions_angstrom": [[9.273, 8.349, 12.624], [10.275, 8.3, 8.769], [8.957, 0.454, 15.193], [3.056, 2.138, 5.386], [9.836, 2.84, 7.679], [6.588, 8.017, 8.636], [9.001, 9.867, 12.153], [6.633, 6.939, 7.431], [3.013, 8.22, 9.513], [5.746, 5.693, 6.943], [4.869, 4.073, 11.131], [9.728, 3.36, 6.124], [10.25, 0.385, 12.427], [2.274, 7.033, 18.814], [7.892, 8.933, 8.481], [2.194, 0.335, 11.996], [4.562, 0.267, 6.553], [6.863, 2.815, 7.619], [5.247, 7.188, 11.228], [3.432, 5.252, 13.462], [4.153, 2.897, 14.361], [6.504, 7.504, 10.177], [1.737, 2.535, 6.22], [1.404, 1.349, 7.296], [3.181, 6.99, 6.799], [0.336, 6.993, 9.547], [0.522, 5.616, 8.628], [4.098, 9.515, 7.42], [7.789, 1.052, 14.23], [1.829, 0.508, 14.789], [2.936, 9.624, 8.572], [5.341, 8.984, 8.309], [10.031, 4.957, 6.25], [0.798, 2.578, 12.205], [1.696, 6.51, 6.398], [0.886, 1.163, 11.468], [8.323, 5.823, 12.758], [2.582, 8.716, 13.688], [3.284, 7.019, 8.434], [5.412, 4.876, 8.305], [0.493, 5.549, 14.694], [0.609, 1.367, 9.854], [4.844, 5.658, 10.812], [1.871, 3.975, 6.988], [3.364, 3.565, 11.264], [6.883, 3.196, 6.024], [9.52, 6.766, 12.354], [4.678, 4.335, 13.884], [3.531, 8.483, 6.297], [0.364, 6.774, 17.284], [0.426, 2.668, 5.264], [2.631, 10.287, 13.511], [5.512, 3.273, 8.419], [0.095, 1.511, 8.251], [8.956, 9.885, 10.551], [5.342, 7.352, 12.811], [1.669, 7.623, 10.232], [9.95, 6.469, 10.795], [6.562, 4.777, 5.894], [4.158, 0.32, 13.774], [6.279, 1.169, 14.84], [9.225, 9.522, 9.01], [9.449, 0.382, 8.153], [4.343, 6.039, 6.219], [8.344, 2.953, 5.416], [4.663, 1.443, 14.801], [5.603, 3.093, 10.027], [5.681, 3.994, 12.614], [0.892, 5.282, 7.09], [4.426, 1.811, 6.177], [4.299, 2.592, 7.6], [5.72, 2.302, 5.329], [7.422, 1.892, 22.306], [0.478, 2.887, 18.528], [2.169, 0.749, 22.725], [0.413, 8.226, 18.63], [3.921, 1.899, 22.306], [5.644, 9.549, 19.058], [9.149, 0.309, 17.315], [2.166, 6.002, 22.733], [0.419, 3.152, 20.727], [9.169, 8.442, 22.675], [3.88, 4.318, 17.146], [9.176, 9.561, 19.015], [3.914, 2.999, 18.63], [5.674, 0.748, 22.729], [4.225, 1.358, 16.371], [0.392, 6.289, 13.183], [2.313, 1.746, 18.393], [7.454, 2.923, 18.572], [9.489, 5.582, 15.329], [0.416, 5.678, 20.919], [3.917, 7.152, 22.303], [2.114, 0.207, 17.059], [9.17, 9.81, 21.197], [5.677, 5.541, 17.296], [7.396, 8.109, 18.586], [5.732, 4.311, 19.001], [9.184, 5.623, 17.464], [7.412, 6.688, 17.029], [9.167, 6.0, 22.736], [0.418, 1.895, 22.306], [5.67, 9.813, 21.2], [5.542, 1.772, 18.757], [5.669, 6.004, 22.733], [2.164, 9.582, 18.971], [8.377, 2.559, 13.957], [2.175, 4.251, 19.096], [7.422, 0.427, 20.908], [5.668, 3.191, 22.68], [9.17, 3.187, 22.689], [2.168, 9.816, 21.197], [2.166, 8.443, 22.669], [0.418, 8.404, 20.716], [7.42, 7.149, 22.305], [0.418, 0.43, 20.911], [9.169, 4.559, 21.214], [7.428, 3.15, 20.727], [5.665, 8.445, 22.675], [9.099, 7.051, 18.938], [3.92, 8.404, 20.717], [0.36, 1.594, 16.788], [2.159, 5.627, 17.372], [1.829, 6.156, 15.371], [9.258, 1.783, 18.775], [5.757, 0.26, 17.424], [0.484, 4.304, 17.157], [7.424, 8.399, 20.719], [3.918, 5.677, 20.92], [0.428, 9.562, 17.069], [3.922, 0.43, 20.913], [5.669, 4.565, 21.211], [2.171, 3.19, 22.681], [7.414, 1.463, 17.182], [9.137, 4.283, 19.039], [7.452, 4.201, 16.947], [0.417, 7.151, 22.303], [5.621, 7.002, 18.776], [3.927, 8.183, 18.55], [9.168, 0.744, 22.727], [7.371, 9.485, 17.099], [7.421, 5.676, 20.919], [2.166, 4.563, 21.21], [3.921, 3.152, 20.724], [7.751, 0.073, 12.908], [1.748, 4.483, 12.212], [5.578, 5.133, 15.004], [4.089, 8.233, 10.69], [0.825, 4.021, 14.266], [3.821, 7.214, 14.446], [0.144, 1.939, 14.484], [3.91, 9.546, 17.036], [7.707, 4.63, 14.361], [4.022, 6.84, 16.796]]}, "structure_after_r2SCAN": {"cell_angstrom": [10.5, 10.5, 28.0], "elements": "O O O O O Si Si O Si Si Si Si O O O O O O Si O O O Si O Si Si O Si Si O O O O O O Si O O O O Si O O O O Si Si Si O O O Si Si Si O O O O O O O Si O O O Si O O Si Si O O Hf Hf O Hf Hf O Hf O O O O O Hf O O O O Hf O O Hf Hf Hf Hf Hf O Hf O O Hf Hf O O O O O O O O Hf O O Hf O Hf O O O O O Hf O O Hf O O O O O Hf O O O O Hf O Hf O O O Hf O O Sm O O O Gd Sm O Gd O", "tags": "1110001010101101001111000100110001011100111010110101001111011100011100002121211222111211111221211111222121112222222222212111111221222111211212221111111111", "positions_angstrom": [[9.094, 8.492, 12.63], [10.332, 8.324, 8.573], [8.798, 0.622, 15.0], [3.056, 2.138, 5.386], [9.836, 2.84, 7.679], [6.588, 8.017, 8.636], [8.961, 9.993, 12.072], [6.633, 6.939, 7.431], [2.997, 8.222, 9.509], [5.746, 5.693, 6.943], [4.844, 4.096, 11.062], [9.728, 3.36, 6.124], [10.216, 0.502, 12.377], [2.149, 7.17, 18.594], [7.892, 8.933, 8.481], [2.169, 0.416, 11.897], [4.562, 0.267, 6.553], [6.863, 2.815, 7.619], [5.258, 7.201, 11.206], [3.328, 5.396, 13.254], [3.899, 2.998, 14.189], [6.512, 7.531, 10.175], [1.737, 2.535, 6.22], [1.404, 1.349, 7.296], [3.181, 6.99, 6.799], [0.295, 7.051, 9.457], [0.522, 5.616, 8.628], [4.098, 9.515, 7.42], [7.694, 1.259, 13.988], [1.792, 0.584, 14.677], [2.936, 9.624, 8.572], [5.341, 8.984, 8.309], [10.031, 4.957, 6.25], [0.789, 2.69, 12.06], [1.696, 6.51, 6.398], [0.867, 1.245, 11.405], [8.18, 5.964, 12.562], [2.482, 8.791, 13.507], [3.284, 7.019, 8.434], [5.412, 4.876, 8.305], [0.383, 5.751, 14.485], [0.604, 1.406, 9.807], [4.861, 5.684, 10.756], [1.871, 3.975, 6.988], [3.328, 3.612, 11.095], [6.883, 3.196, 6.024], [9.366, 6.945, 12.228], [4.497, 4.428, 13.768], [3.531, 8.483, 6.297], [0.251, 6.838, 17.112], [0.426, 2.668, 5.264], [2.583, 10.361, 13.404], [5.512, 3.273, 8.419], [0.095, 1.511, 8.251], [9.108, 9.845, 10.487], [5.383, 7.384, 12.779], [1.632, 7.616, 10.194], [9.786, 6.686, 10.653], [6.562, 4.777, 5.894], [4.113, 0.383, 13.662], [6.188, 1.479, 14.56], [9.257, 9.501, 8.938], [9.449, 0.382, 8.153], [4.343, 6.039, 6.219], [8.344, 2.953, 5.416], [4.562, 1.592, 14.62], [5.629, 3.094, 10.02], [5.583, 4.033, 12.574], [0.892, 5.282, 7.09], [4.426, 1.811, 6.177], [4.299, 2.592, 7.6], [5.72, 2.302, 5.329], [7.299, 2.026, 22.05], [0.358, 3.004, 18.302], [2.046, 0.883, 22.469], [0.278, 8.33, 18.397], [3.798, 2.033, 22.049], [5.519, 9.663, 18.831], [9.011, 0.427, 17.098], [2.043, 6.136, 22.477], [0.296, 3.286, 20.47], [9.046, 8.576, 22.418], [3.756, 4.432, 16.943], [9.04, 9.686, 18.778], [3.798, 3.1, 18.399], [5.551, 0.882, 22.472], [4.182, 1.503, 16.199], [0.263, 6.532, 13.013], [2.206, 1.875, 18.165], [7.339, 3.041, 18.343], [9.38, 5.751, 15.129], [0.293, 5.811, 20.662], [3.794, 7.286, 22.047], [1.968, 0.294, 16.882], [9.046, 9.944, 20.94], [5.551, 5.653, 17.118], [7.266, 8.23, 18.345], [5.616, 4.428, 18.773], [9.052, 5.741, 17.238], [7.274, 6.797, 16.811], [9.044, 6.134, 22.48], [0.295, 2.029, 22.05], [5.547, 9.947, 20.944], [5.427, 1.898, 18.561], [5.546, 6.138, 22.476], [2.03, 9.708, 18.738], [8.329, 2.739, 13.705], [2.041, 4.376, 18.856], [7.298, 0.561, 20.652], [5.545, 3.324, 22.424], [9.047, 3.321, 22.432], [2.045, 9.95, 20.94], [2.043, 8.577, 22.413], [0.295, 8.537, 20.46], [7.296, 7.283, 22.049], [0.295, 0.564, 20.654], [9.046, 4.693, 20.957], [7.305, 3.284, 20.471], [5.542, 8.579, 22.419], [8.964, 7.183, 18.684], [3.797, 8.538, 20.461], [0.251, 1.654, 16.64], [2.039, 5.736, 17.18], [1.724, 6.31, 15.199], [9.128, 1.915, 18.537], [5.638, 0.389, 17.237], [0.368, 4.372, 16.889], [7.301, 8.533, 20.462], [3.795, 5.81, 20.664], [0.291, 9.643, 16.841], [3.799, 0.564, 20.656], [5.546, 4.698, 20.954], [2.048, 3.324, 22.424], [7.282, 1.573, 16.982], [9.029, 4.408, 18.801], [7.349, 4.312, 16.729], [0.294, 7.285, 22.046], [5.504, 7.129, 18.567], [3.806, 8.3, 18.33], [9.045, 0.878, 22.47], [7.229, 9.605, 16.868], [7.298, 5.81, 20.663], [2.043, 4.697, 20.953], [3.798, 3.286, 20.467], [7.668, 0.273, 12.668], [1.637, 4.698, 11.878], [5.391, 5.217, 14.893], [4.066, 8.22, 10.686], [0.728, 4.258, 13.986], [3.755, 7.336, 14.339], [0.092, 2.145, 14.349], [3.78, 9.66, 16.814], [7.546, 4.761, 14.176], [3.896, 6.939, 16.652]]}, "notes_on_the_results": {"known_limit": "Where our DFT code holds a lanthanide's 4f shell in the core, it uses pslibrary's PAW files with an added f projector. That projector was set by agreement with VASP, so a repeat in VASP isn't wholly independent. "}, "run_times": ["melt and quench of 2 cells with the learned potential PET-MAD, 64 runs (154 atoms): 2,703 to 4,880 s each on 4 vCPUs (AMD EPYC).", "r²SCAN relaxation in VASP, 128 runs (154 atoms): 825 to 3,685 s each on 16 vCPUs (AMD EPYC, Intel Xeon).", "HSE06 single point in VASP, 4 runs (154 atoms): 1,452 to 1,565 s each on 16 vCPUs (AMD EPYC)."]}